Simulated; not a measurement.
{"formula": "EuMo6S8", "space_group": "P-1", "property": "magnetic moments under pressure", "method": {"name": "r²SCAN, from cells of slightly less and more volume with the shape and atoms relaxed, at 0 K", "program": "dft", "known_error": "In our tests of r²SCAN on three strongly magnetic metals, the net moment's fall with pressure was within 12% of the measured one in two of them, but three times too small in YFe₂, and in 29 crystals whose d ln m/d ln V was 1 or more, another meta-GGA found no magnetic order in half, and typically differed by a factor of two in the rest."}, "notes": ["The remaining notes are on the crystal's structure and ground state.", "The crystal's structure is within 0.1 Å of space group R-3.", "r²SCAN puts Eu's filled 4f levels too high, which narrows the gap of a compound of divalent Eu or closes it, and its volume can be 5% too small.", "r²SCAN can choose the wrong magnetic order in a metal."], "caution": "The crystal's structure or ground state is in some doubt; see the notes after the results.", "structure": {"cell": {"a": 6.532, "b": 6.577, "c": 6.586, "alpha": 89.37, "beta": 89.4, "gamma": 88.88}, "sites": [["Eu", "1a", 0, 0, 0], ["Mo", "2i", 0.233, 0.561, 0.42], ["Mo", "2i", 0.4189, 0.23, 0.5615], ["Mo", "2i", 0.4376, 0.5815, 0.7697], ["S", "2i", 0.1262, 0.3791, 0.7446], ["S", "2i", 0.2463, 0.2412, 0.2441], ["S", "2i", 0.2561, 0.8751, 0.6224], ["S", "2i", 0.3788, 0.7423, 0.1262]], "relaxed_in": "r²SCAN", "starting_structure": "a measured one from the Crystallography Open Database"}, "values": {"log_moment_slope_with_log_volume": null, "hydrostatic_bulk_modulus_GPa": null}, "ground_state": {"method": "r²SCAN", "program": "dft", "energy_above_hull_meV_per_atom": 0, "magnetic_order": "ferromagnetic", "kind_of_order_is_decided_in_this_method": false}, "notes_on_the_results": {"notes": ["Under pressure the cell shears or folds, by up to 9.4%, so no slope is given.", "The remaining notes are on the crystal's structure and ground state.", "The magnetic order is undecided, since the lowest states are too close to rank with confidence.", "The ground state's Fermi level lies about 0.4 eV below a gap of about 1.1 eV, with 2 holes between them for every 15 atoms."]}, "run_times": {"this_property": ["r²SCAN relaxation in a fixed cell, 9 runs (15 atoms, 320 k-points, spin-polarised): from 2.0 min (4 steps) to 4.2 min (7 steps) on 16 vCPUs (AMD EPYC), summing to 27 min."]}}